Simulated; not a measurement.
{"formula": "K3Ag3As2", "space_group": "R-3m", "property": "electronic permittivity and Born charges", "method": {"name": "HSE06 perturbation theory, with the ions held, on the structure from r²SCAN+rVV10", "program": "dft", "known_error": "In our tests of HSE06 on 19 crystals without moments, the electronic permittivity was typically 2% from the measured one, and at worst 35% too low."}, "notes": ["The indices and the reflectance, at normal incidence, hold well below the gap and above the vibrations, and the polarisability is by Clausius and Mossotti's relation. A single permittivity is a mean over directions, and the single index and the reflectance follow from the mean electronic permittivity. The principal indices are listed lowest first, and the birefringence is their spread.", "Tensors have x along a and y in the plane of a and b, and a Born tensor is that of the atom at its site's listed position, with a row for each direction of the field. An element's sites are numbered in the structure's order.", "The structure's stability wasn't tested in HSE06.", "The remaining notes are on the crystal's structure and ground state.", "The gap in r²SCAN+rVV10 is typically 20 to 30% too narrow, by our tests."], "caution": "Some of these results are doubtful; see the notes after them.", "structure": {"cell": {"a": 5.909, "c": 21.313}, "sites": [["K", "3a", 0, 0, 0], ["K", "6c", 0, 0, 0.4089], ["Ag", "9d", 0.5, 0, 0.5], ["As", "6c", 0, 0, 0.2557]], "relaxed_in": "r²SCAN+rVV10", "starting_structure": "a measured one from the Crystallography Open Database"}, "values": {"electronic_permittivity": 7.01, "refractive_index": 2.65, "principal_refractive_indices": [2.445, 2.744, 2.744], "birefringence": 0.299, "reflectance_below_the_gap": 0.204, "electronic_polarisability_Å3_per_formula_unit": 34.2, "electronic_permittivity_tensor": [[7.53, 0, 0], [0, 7.53, 0], [0, 0, 5.98]], "born_charges_e": [{"site": "K1", "mean": 1.36, "tensor": [[1.25, 0, 0], [0, 1.25, 0], [0, 0, 1.6]]}, {"site": "K2", "mean": 1.07, "tensor": [[1.01, 0, 0], [0, 1.01, 0], [0, 0, 1.2]]}, {"site": "Ag", "mean": 0.3, "tensor": [[-0.31, 0, 0], [0, 0.93, 1.2], [0, 0.39, 0.3]]}, {"site": "As", "mean": -2.21, "tensor": [[-2.09, 0, 0], [0, -2.09, 0], [0, 0, -2.45]]}]}, "ground_state": {"method": "r²SCAN+rVV10", "program": "dft", "energy_above_hull_meV_per_atom": 0, "magnetic_order": "none"}, "notes_on_the_results": {"notes": ["Where the gap without exact exchange is narrow or closed, as it is here, HSE06's electronic permittivity can be far off."]}, "run_times": {"this_property": ["HSE06 single point (8 atoms, 49 k-points): 14 s on 16 vCPUs (AMD EPYC).", "HSE06 DFPT permittivity and Born charges with their ground state (8 atoms, 49 k-points, further k-points of its own for the field's response): 67 s on 32 vCPUs (AMD EPYC).", "Together these used 39 vCPU-minutes."]}}